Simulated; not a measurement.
{"material": "amorphous SiO₂/largely crystalline HfO₂ with an oxide layer of 75% Mg and 25% Sc", "family": "dipole layers between amorphous silica and largely crystalline hafnia", "design": {"dopant": "Mg", "codopant": "Sc", "share": 25}, "added_cations_1e14_per_cm2": {"Mg": 5.44, "Sc": 1.81}, "method": "Learned potentials made this structure. NEP89 quenched the two films, and PET-MAD relaxed them, and then, with every mass set to 25 u, melted the middle of the stack at 5000 K, held it at 3200 K for 4.5 ps, cooled it to 1400 K in 9 ps and then to 100 K, and relaxed it. r²SCAN at 500 eV (PAW, Γ point, dipole correction) then relaxed it for up to 12 steps, towards 0.12 eV/Å. Atoms tagged 0 stayed where the potentials put them, and those tagged 2 moved as one body. The undoped stacks' and crystalline oxides' values were calculated beforehand in the DFT code, with the same PAW files. A threshold shift is the vacuum step of a blank, which is the same stack with a layer of HfO₂, less this stack's.", "check_against_measurements": "This method missed its check: for six elements, differences between mean shifts were 0.32 V off, where 0.25 was allowed and predicting no change gives 0.44. That supports a large change's direction, and not its size. The other quantities are unchecked. Measured with Sc alone, in other stacks: −0.05 V for a whole film of its oxide, with fixed charge taken out (Adachi et al., ECS Transactions 11(4), 157, 2007).", "limits": "There is no silicon channel, gate metal or fixed charge, and the layer was put at the interface by hand. The potentials have no explicit long-range electrostatics. PET-MAD's energies favour large dipoles more than r²SCAN's do, so it probably exaggerates differences between layers. The slab's free faces can set its gap. The melt's height is fixed by an assumed volume for each oxide, which the added thickness mostly repeats.", "note": "This is one small glass. Its step scatters from glass to glass by 0.6 to 1.2 V, depending on the layer, so only the mean of many is a prediction. A state's shares are as the DFT code divides it among the atoms, and another division would give other shares.", "zero_of_the_shifts": "The blank only adds HfO₂ to HfO₂, which should shift nothing, yet its vacuum step lies 0.26 ± 0.05 V from that of the stack with no layer, for an unknown cause. So the zero of these shifts is unsure by about that much, and those from the blank were mostly more negative than the measured ones.", "threshold_shift_of_all_cells_V": {"mean": -0.385, "standard_error": 0.079, "cells": 128, "mean_from_the_stack_with_no_layer": -0.121}, "r2SCAN": {"vacuum_step_hafnia_less_silica_eV": 0.987, "slab_gap_eV": 1.882, "highest_filled_state_shares": {"Si": 0.0, "O": 0.95, "Hf": 0.04, "Mg": 0.0, "Sc": 0.0}, "lowest_empty_state_shares": {"Si": 0.46, "O": 0.54, "Hf": 0.0, "Mg": 0.0, "Sc": 0.0}, "threshold_shift_V": -2.46, "largest_force_left_eV_per_angstrom": 0.082, "dopants": {"Mg": {"effective_coordination_number": 3.84, "oxygen_bond_angstrom": 1.987, "share_of_its_oxygens_on_Si": 0.7, "share_of_its_oxygens_on_Hf": 0.4}, "Sc": {"effective_coordination_number": 4.44, "oxygen_bond_angstrom": 2.037, "share_of_its_oxygens_on_Si": 0.38, "share_of_its_oxygens_on_Hf": 0.62}}, "Si_O_Si_bridges": 41, "oxygens_on_one_Si": 13, "O_O_bonds": 0}, "structure_from_the_learned_potentials": {"cell_angstrom": [10.5, 10.5, 28.0], "elements": "Si Si O O O O O Si O O Si O O O Si O O O Si O O Si Si O O O O Si O O O O Si O Si O Si O Si O O O O O Si O Si Si Si O O Si Si O O O O O O Si O O O O O Si O Si Si O Si O O O O Hf O Hf Hf Hf O O O O O O Hf Hf Hf O O O Hf Hf Hf O O O O O Hf O O O O Hf Hf O O Hf O Hf O O O Hf Hf O O O Hf Hf O O Hf O Hf Hf O Hf O Hf O O O O O O O O O O O O Mg Mg O O Mg O O O Sc Sc Mg O Mg O O O Mg", "tags": "00011101010000001100100100011011000111101101111110000000010110110001011022212212211211211212211211212222111122221212121212111122212211111111222211111111111111111", "positions_angstrom": [[7.484, 8.54, 6.126], [7.099, 0.85, 6.114], [1.597, 6.34, 5.783], [7.681, 9.692, 11.896], [4.989, 6.664, 11.269], [0.396, 1.536, 11.352], [4.735, 9.194, 8.792], [1.91, 7.632, 11.087], [6.748, 2.186, 5.248], [3.57, 1.945, 11.985], [2.865, 2.581, 6.251], [6.34, 3.605, 7.358], [8.898, 7.745, 6.172], [1.711, 3.65, 5.814], [1.023, 4.974, 6.425], [5.766, 0.5, 7.014], [10.337, 9.026, 14.171], [6.13, 1.179, 12.086], [5.43, 6.338, 5.889], [4.28, 2.982, 5.611], [8.366, 1.621, 10.849], [6.027, 9.98, 8.264], [9.657, 0.68, 7.944], [6.954, 5.07, 12.139], [5.428, 6.012, 7.504], [2.886, 7.628, 7.74], [1.308, 4.886, 8.027], [4.444, 7.095, 12.785], [1.515, 6.276, 10.22], [9.919, 5.189, 6.233], [6.596, 0.22, 9.582], [9.358, 4.225, 12.683], [6.574, 5.019, 8.141], [10.076, 2.051, 8.739], [5.82, 3.424, 5.818], [2.181, 3.479, 10.228], [7.212, 0.482, 11.07], [5.184, 3.12, 13.782], [10.072, 0.108, 14.734], [6.456, 7.503, 5.46], [4.565, 0.514, 13.927], [9.239, 5.887, 10.54], [7.07, 8.876, 7.674], [2.79, 7.481, 12.451], [5.691, 5.221, 11.087], [6.444, 4.944, 9.699], [8.643, 5.502, 12.105], [4.886, 1.786, 12.954], [9.846, 1.286, 10.235], [3.097, 2.569, 7.85], [2.08, 8.963, 5.654], [1.762, 10.338, 6.485], [2.645, 7.499, 6.136], [8.332, 1.097, 7.134], [2.472, 10.2, 7.928], [7.482, 9.965, 5.314], [10.321, 6.966, 8.184], [2.612, 8.734, 10.152], [4.007, 6.961, 5.446], [10.447, 6.734, 9.881], [1.012, 0.846, 14.422], [2.395, 1.121, 5.73], [9.617, 10.337, 9.349], [4.51, 4.131, 11.124], [0.201, 0.15, 6.814], [9.241, 6.435, 7.063], [7.943, 5.784, 7.754], [3.11, 3.46, 11.635], [3.154, 8.936, 8.662], [0.238, 8.032, 11.038], [2.09, 3.598, 8.696], [5.884, 4.93, 5.162], [5.533, 4.162, 20.822], [5.536, 7.663, 20.815], [8.061, 0.669, 21.016], [10.345, 7.628, 18.637], [8.058, 7.667, 21.013], [4.277, 0.662, 22.399], [5.466, 0.644, 18.661], [9.527, 4.165, 22.411], [2.807, 7.659, 21.006], [4.191, 9.5, 19.015], [3.981, 4.352, 16.984], [0.286, 0.675, 20.818], [1.427, 4.153, 17.313], [1.369, 5.96, 19.172], [4.278, 4.16, 22.405], [2.876, 0.632, 15.074], [2.762, 9.39, 17.614], [5.567, 2.414, 22.779], [4.579, 5.776, 13.734], [0.282, 4.163, 20.828], [9.527, 7.666, 22.4], [7.703, 6.037, 17.196], [0.108, 4.084, 18.77], [3.127, 2.408, 22.834], [2.213, 6.033, 15.41], [9.538, 2.405, 18.268], [0.318, 9.417, 22.762], [6.894, 0.677, 17.21], [1.695, 9.413, 21.295], [0.285, 7.661, 20.817], [2.811, 0.666, 21.009], [3.128, 9.41, 22.82], [9.378, 5.645, 18.458], [0.083, 0.62, 18.541], [5.398, 4.186, 18.67], [6.892, 4.115, 17.284], [8.377, 5.921, 22.833], [9.53, 0.667, 22.403], [5.538, 0.673, 20.82], [1.691, 2.413, 21.308], [2.845, 2.599, 15.425], [5.566, 9.414, 22.767], [4.248, 2.435, 18.781], [6.943, 5.915, 21.304], [2.746, 2.538, 17.484], [8.058, 4.166, 21.025], [1.59, 0.745, 17.202], [3.128, 5.916, 22.831], [5.294, 7.688, 18.752], [6.946, 9.417, 21.303], [1.448, 2.382, 19.201], [9.101, 7.599, 16.963], [7.906, 9.389, 16.994], [6.673, 2.385, 19.252], [4.276, 7.66, 22.394], [1.69, 5.91, 21.307], [8.38, 9.416, 22.831], [2.704, 5.928, 17.54], [0.317, 5.917, 22.779], [6.943, 2.417, 21.31], [3.802, 7.655, 17.327], [9.659, 0.02, 16.348], [9.384, 9.482, 18.689], [6.684, 9.398, 19.131], [6.692, 5.975, 19.118], [6.54, 7.706, 17.16], [1.255, 7.717, 17.223], [1.397, 9.428, 19.151], [8.379, 2.415, 22.838], [5.566, 5.914, 22.771], [0.319, 2.412, 22.782], [2.807, 4.162, 21.022], [7.204, 7.439, 14.292], [6.287, 4.653, 14.088], [7.462, 9.203, 15.047], [8.602, 6.93, 12.874], [7.73, 2.388, 17.613], [2.516, 9.191, 15.479], [2.36, 4.16, 12.83], [9.026, 0.955, 13.857], [3.212, 4.463, 14.634], [1.2, 7.783, 15.21], [9.924, 2.369, 12.861], [3.985, 0.549, 16.94], [9.306, 8.726, 12.476], [4.176, 5.854, 19.006], [5.443, 8.191, 13.375], [7.331, 5.773, 15.234], [6.368, 9.95, 13.621]]}, "structure_after_r2SCAN": {"cell_angstrom": [10.5, 10.5, 28.0], "elements": "Si Si O O O O O Si O O Si O O O Si O O O Si O O Si Si O O O O Si O O O O Si O Si O Si O Si O O O O O Si O Si Si Si O O Si Si O O O O O O Si O O O O O Si O Si Si O Si O O O O Hf O Hf Hf Hf O O O O O O Hf Hf Hf O O O Hf Hf Hf O O O O O Hf O O O O Hf Hf O O Hf O Hf O O O Hf Hf O O O Hf Hf O O Hf O Hf Hf O Hf O Hf O O O O O O O O O O O O Mg Mg O O Mg O O O Sc Sc Mg O Mg O O O Mg", "tags": "00011101010000001100100100011011000111101101111110000000010110110001011022212212211211211212211211212222111122221212121212111122212211111111222211111111111111111", "positions_angstrom": [[7.484, 8.54, 6.126], [7.099, 0.85, 6.114], [1.597, 6.34, 5.783], [7.586, 9.68, 11.752], [4.895, 6.537, 11.207], [0.329, 1.487, 11.366], [4.735, 9.194, 8.792], [1.874, 7.591, 11.031], [6.748, 2.186, 5.248], [3.424, 1.884, 11.918], [2.865, 2.581, 6.251], [6.34, 3.605, 7.358], [8.898, 7.745, 6.172], [1.711, 3.65, 5.814], [1.023, 4.974, 6.425], [5.766, 0.5, 7.014], [10.039, 9.041, 13.974], [6.012, 1.161, 12.007], [5.43, 6.338, 5.889], [4.28, 2.982, 5.611], [8.292, 1.663, 10.776], [6.027, 9.98, 8.264], [9.657, 0.68, 7.944], [6.905, 4.943, 12.106], [5.428, 6.012, 7.504], [2.886, 7.628, 7.74], [1.308, 4.886, 8.027], [4.362, 7.011, 12.716], [1.52, 6.236, 10.161], [9.919, 5.189, 6.233], [6.561, 0.293, 9.522], [9.362, 4.165, 12.659], [6.574, 5.019, 8.141], [10.076, 2.051, 8.739], [5.82, 3.424, 5.818], [2.087, 3.406, 10.188], [7.15, 0.529, 11.023], [5.03, 3.046, 13.708], [9.708, 0.086, 14.568], [6.456, 7.503, 5.46], [4.386, 0.426, 13.788], [9.247, 5.749, 10.467], [7.07, 8.876, 7.674], [2.72, 7.424, 12.399], [5.642, 5.111, 11.067], [6.431, 4.902, 9.684], [8.598, 5.394, 12.053], [4.746, 1.72, 12.878], [9.785, 1.3, 10.24], [3.097, 2.569, 7.85], [2.08, 8.963, 5.654], [1.762, 10.338, 6.485], [2.645, 7.499, 6.136], [8.332, 1.097, 7.134], [2.472, 10.2, 7.928], [7.482, 9.965, 5.314], [10.321, 6.966, 8.184], [2.581, 8.722, 10.136], [4.007, 6.961, 5.446], [10.433, 6.649, 9.862], [0.63, 0.886, 14.207], [2.395, 1.121, 5.73], [9.579, 10.343, 9.34], [4.472, 4.004, 11.018], [0.201, 0.15, 6.814], [9.241, 6.435, 7.063], [7.943, 5.784, 7.754], [3.04, 3.417, 11.56], [3.154, 8.936, 8.662], [0.198, 7.964, 10.97], [2.058, 3.573, 8.674], [5.884, 4.93, 5.162], [5.099, 4.105, 20.469], [5.102, 7.605, 20.462], [7.627, 0.611, 20.663], [9.996, 7.61, 18.335], [7.624, 7.61, 20.66], [3.843, 0.605, 22.046], [5.05, 0.608, 18.305], [9.093, 4.107, 22.058], [2.373, 7.602, 20.653], [3.794, 9.443, 18.682], [3.601, 4.314, 16.644], [-0.148, 0.618, 20.464], [1.043, 4.113, 16.968], [0.959, 5.92, 18.826], [3.844, 4.103, 22.051], [2.57, 0.583, 14.781], [2.387, 9.333, 17.286], [5.133, 2.357, 22.426], [4.514, 5.714, 13.678], [-0.152, 4.105, 20.475], [9.093, 7.608, 22.047], [7.378, 5.98, 16.947], [-0.293, 4.014, 18.426], [2.693, 2.351, 22.48], [1.928, 5.988, 15.108], [9.131, 2.37, 17.893], [-0.116, 9.36, 22.409], [6.498, 0.631, 16.877], [1.261, 9.356, 20.942], [-0.149, 7.604, 20.464], [2.377, 0.608, 20.655], [2.694, 9.353, 22.467], [8.993, 5.574, 18.164], [-0.32, 0.574, 18.172], [4.997, 4.129, 18.316], [6.442, 4.074, 16.838], [7.943, 5.863, 22.479], [9.096, 0.609, 22.049], [5.104, 0.615, 20.467], [1.257, 2.355, 20.954], [2.511, 2.542, 15.104], [5.132, 9.356, 22.413], [3.829, 2.386, 18.438], [6.509, 5.858, 20.951], [2.327, 2.494, 17.163], [7.624, 4.108, 20.672], [1.257, 0.69, 16.863], [2.694, 5.858, 22.477], [4.896, 7.622, 18.396], [6.512, 9.36, 20.95], [1.024, 2.322, 18.839], [8.728, 7.578, 16.742], [7.522, 9.329, 16.833], [6.259, 2.364, 18.873], [3.842, 7.602, 22.041], [1.256, 5.852, 20.954], [7.946, 9.358, 22.478], [2.302, 5.897, 17.237], [-0.117, 5.86, 22.425], [6.509, 2.359, 20.956], [3.426, 7.604, 16.981], [9.339, -0.006, 16.185], [8.976, 9.449, 18.456], [6.281, 9.333, 18.752], [6.277, 5.884, 18.777], [6.169, 7.619, 16.814], [0.89, 7.661, 16.87], [0.98, 9.351, 18.778], [7.945, 2.358, 22.485], [5.132, 5.856, 22.418], [-0.115, 2.355, 22.428], [2.373, 4.104, 20.669], [7.114, 7.407, 14.108], [6.174, 4.524, 14.109], [7.305, 9.172, 14.847], [8.525, 6.88, 12.689], [7.32, 2.356, 17.232], [2.179, 9.15, 15.132], [2.27, 4.193, 12.673], [8.68, 1.002, 13.737], [3.051, 4.437, 14.52], [0.907, 7.705, 14.883], [9.98, 2.301, 12.971], [3.634, 0.481, 16.606], [9.166, 8.668, 12.261], [3.764, 5.797, 18.67], [5.352, 8.144, 13.216], [7.343, 5.728, 14.973], [6.202, 9.925, 13.489]]}, "run_times": ["melt and quench of 2 cells with the learned potential PET-MAD, 64 runs (161 atoms): 1,972 to 5,791 s each on 4 vCPUs (AMD EPYC, Intel Xeon).", "r²SCAN relaxation, 128 runs (161 atoms): 85 to 767 s each on 16 vCPUs (AMD EPYC, Intel Xeon).", "HSE06 single point, 4 runs (161 atoms): 411 to 1,130 s each on 16 vCPUs (AMD EPYC, Intel Xeon)."]}